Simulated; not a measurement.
{"formula": "LaMoB4", "space_group": "Pbam", "property": "relaxed structure and formation energy", "method": {"name": "r²SCAN", "program": "dft", "known_error": "On alloys and other crystals with few anions or none in our tests, it missed measured formation enthalpies by 0.05 eV per atom and volumes by 1.5% on average. Its competing phases and elements may have used any of our builds. Put on one zero, their energies agreed within 0.13 meV per atom in nine of ten, but about one magnetic run in fifty ended in another state."}, "notes": ["A learned potential took the relaxation's first steps, and DFT finished it. No distortion of lower symmetry was looked for, except any that an order of spins or orbitals brings, so the crystal may be unstable against one.", "The hull is built from a list of measured and predicted phases of these elements, in the same method. Most of those were relaxed by a learned potential and then loosely by DFT, which in a few left the potential's cell as it was.", "In our tests the cohesive energies of 22 transition metals missed by 0.4 eV per atom on average, and a compound carries its elements' errors in proportion.", "A label such as B1 counts that element's sites, in the structure's order.", "Our list of phases has no other structure of this formula, so none was compared.", "In an intermetallic compound, boride, carbide or silicide of a transition metal, the gap in r²SCAN can be too wide as well as too narrow."], "caution": "Some of these results are doubtful; see the notes after them.", "values": {"formation_energy_eV_per_atom": -0.521, "energy_above_hull_meV_per_atom": 43, "cohesive_energy_eV_per_atom": 6.24, "band_gap_eV": 0.29, "gap_is_direct": false, "least_direct_gap_eV": 0.45, "density_g_per_cm3": 6.64, "volume_Å3_per_atom": 11.6, "magnetic_order": "none", "dimensions_of_bonding": 3, "is_polar": false, "nearest_neighbours_Å": {"B–B": 1.75, "Mo–B": 2.42, "La–B": 2.8}, "neighbours": {"La": "14 B at 2.80 to 2.91 Å, 4 Mo (1 at 3.18, 2 at 3.20 and 1 at 3.21 Å) and 5 La (2 at 3.77, 2 at 3.89 and 1 at 3.92 Å)", "Mo": "10 B (6 at 2.42, 2 at 2.45 and 2 at 2.46 Å), 1 Mo at 2.47 Å and 4 La (1 at 3.18, 2 at 3.20 and 1 at 3.21 Å)", "B1": "3 B (1 at 1.79, 1 at 1.85 and 1 at 1.99 Å), 2 Mo at 2.46 Å and 4 La (2 at 2.85 and 2 at 2.91 Å)", "B2": "3 B (1 at 1.75 and 2 at 1.79 Å), 4 Mo at 2.42 Å and 2 La at 2.80 Å", "B3": "3 B (1 at 1.79, 1 at 1.85 and 1 at 1.91 Å), 2 Mo at 2.45 Å and 4 La (2 at 2.87 and 2 at 2.89 Å)", "B4": "3 B (2 at 1.85 and 1 at 1.99 Å), 2 Mo at 2.42 Å and 4 La (2 at 2.88 and 2 at 2.91 Å)"}, "lowest_mixture_of_other_formulas": [{"formula": "LaB4", "space_group": "P4/mbm", "share_of_atoms": 0.625, "formation_energy_eV_per_atom": -0.623, "structure_is_from": "the Materials Project"}, {"formula": "MoB", "space_group": "I4_1/amd", "share_of_atoms": 0.333, "formation_energy_eV_per_atom": -0.525, "structure_is_from": "the Materials Project"}, {"formula": "La", "share_of_atoms": 0.042}], "energy_above_that_mixture_meV_per_atom": 43}, "structure": {"cell": {"a": 6.174, "b": 11.961, "c": 3.769}, "sites": [["La", "4g", 0.1239, 0.1508, 0], ["Mo", "4g", 0.1244, 0.4191, 0], ["B", "4h", 0.0235, 0.6881, 0.5], ["B", "4h", 0.1111, 0.5454, 0.5], ["B", "4h", 0.1413, 0.9674, 0.5], ["B", "4h", 0.2241, 0.8185, 0.5]], "relaxed_in": "r²SCAN", "before_relaxation": {"source": "a calculated one from the Alexandria database", "space_group": "Pbam", "cell": {"a": 6.174, "b": 11.96, "c": 3.765}, "sites": [["La", "4g", 0.1238, 0.1509, 0], ["Mo", "4g", 0.1259, 0.4183, 0], ["B", "4h", 0.0239, 0.6888, 0.5], ["B", "4h", 0.1114, 0.5456, 0.5], ["B", "4h", 0.1402, 0.9674, 0.5], ["B", "4h", 0.2225, 0.8176, 0.5]]}}, "notes_on_the_results": {"notes": ["With a gap as narrow as this crystal's, r²SCAN can put the wrong valley lowest, as it does in Ge.", "The formation energy is relative to double hcp La, bcc Mo and α-rhombohedral B.", "The relaxed crystal is itself among the listed phases, one built by analogy with a form of GdMoB₄.", "No moments survive from a start with parallel spins.", "The band gap is indirect, from a point near k = (0.29, 0, 0) to a point near k = (0, 0, 0.26). The least direct gap lies at a point near k = (0.32, 0, 0). Here k is in the reciprocal axes of the conventional cell."]}, "run_times": {"relaxation_and_ground_state": ["The learned potential PET-MAD, first guess at the structure, which DFT may not use (24 atoms): 13 s on 4 vCPUs (AMD EPYC).", "r²SCAN single point, 3 runs (24 atoms): from 14 s (60 k-points, light settings) to 20 s (60 k-points, spin-polarised, light settings) on 4 vCPUs (AMD EPYC), summing to 53 s.", "r²SCAN single point, 2 runs (24 atoms): 11 s (192 k-points) and 11 s (150 k-points) on 16 vCPUs (AMD EPYC).", "r²SCAN relaxation (24 atoms, 64 k-points, 6 steps): 12 s on 16 vCPUs (AMD EPYC).", "r²SCAN single point with band energies, 2 runs (24 atoms, 80 k-points): 14 s (bands at 45 k-points) and 20 s (bands at 119 k-points) on 16 vCPUs (AMD EPYC).", "r²SCAN single point with band energies (24 atoms, 80 k-points, bands at 7 k-points): 18 s on 4 vCPUs (AMD EPYC).", "Together these used 24 vCPU-minutes."]}}